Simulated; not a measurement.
{"formula": "Yb2Ti2O7", "space_group": "Fd-3m", "property": "the elastic constants, and the bulk, shear and Young's moduli", "method": {"name": "small strains, starting from the crystal as relaxed in r²SCAN+D4", "program": "our DFT code", "run_in": "r²SCAN+D4", "as_run": ["Our DFT code strained the relaxed crystal, in r²SCAN+D4."], "in_general": "The cell is strained slightly along each independent direction, its atoms are relaxed, and the elastic constants are read from the stresses, in the ground state's own method and magnetic order. The moduli are Hill's means for a dense polycrystal at 0 K. They say how a perfect crystal gives at first, and nothing of when it yields or breaks. Our DFT code, VASP or ABINIT gives the forces and stresses, and our own scripts fit the constants to them. Outside our DFT code they also relax the atoms, and they correct VASP's stress for its cutoff."}, "notes": ["Our DFT code strained the relaxed crystal, in r²SCAN+D4."], "values": {"bulk_modulus_in_GPa": 206, "shear_modulus_in_GPa": 112, "Young's_modulus_in_GPa": 285}, "structure": {"origin_choice": 2, "cell": {"a": 9.993}, "sites": [["Yb", "16c", 0, 0, 0], ["Ti", "16d", 0.5, 0.5, 0.5], ["O", "8a", 0.125, 0.125, 0.125], ["O", "48f", 0.4184, 0.125, 0.125]], "relaxed_in": "r²SCAN+D4", "starting_structure": "a measured one from the Crystallography Open Database"}, "notes_on_the_results": {"notes": ["Elastic constants in GPa (atoms relaxed under strains of about 1%): C₁₁ = 371, C₁₂ = 124, C₄₄ = 105.", "A polycrystal, by Hill's mean: bulk modulus 206 GPa, shear modulus 112 GPa, Young's modulus 285 GPa, Poisson's ratio 0.27.", "A scan of these strained cells with the program dftd4 found no sharp step in D4."]}, "run_times": {"this_calculation": ["Our DFT code, r²SCAN+D4 relaxation in a fixed cell for the elastic constants, 3 runs (22 atoms, 6×6×6 k-mesh, spin-polarised): from 23 s (1 step) to 3.7 min (4 steps) on 16 vCPUs, summing to 7.3 min.", "dftd4, D4 dispersion coefficients under strain (22 atoms): 2 s on 4 vCPUs (Intel Xeon).", "Together these used 2.0 vCPU-hours."]}}